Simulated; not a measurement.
{"formula": "Cr5O12", "space_group": "Pbcn", "property": "band gap and magnetic moments under pressure", "method": {"name": "r²SCAN+U (U = 1 eV on Cr), from cells of slightly less and more volume with the shape and atoms relaxed, at 0 K", "program": "dft", "known_error": "In our tests of r²SCAN on nine mostly stiff crystals without moments, the gap's dE/d ln V was on average 1.0 eV from the measured one and its dE/dP 7 meV per GPa, though a soft crystal's error per GPa can be many times that, and those tests say nothing of a magnet's slopes."}, "notes": ["The remaining notes are on the crystal's structure and ground state.", "In our tests on oxides, the gap in r²SCAN with a U missed measured ones by 0.5 eV on average, and was about as often too wide as too narrow.", "r²SCAN+U can choose the wrong magnetic order, or give one to a crystal that really has none."], "structure": {"cell": {"a": 12.022, "b": 8.213, "c": 8.19}, "sites": [["Cr", "4c", 0, 0.1054, 0.25], ["Cr", "8d", 0.0869, 0.2521, 0.6101], ["Cr", "8d", 0.172, 0.3892, 0.9743], ["O", "8d", 0.0707, 0.2241, 0.3758], ["O", "8d", 0.0794, 0.2753, 0.8544], ["O", "8d", 0.0798, 0.0138, 0.6421], ["O", "8d", 0.0998, 0.4863, 0.5916], ["O", "8d", 0.2465, 0.4926, 0.8598], ["O", "8d", 0.2477, 0.2294, 0.589]], "relaxed_in": "r²SCAN+U (U = 1 eV on Cr)", "starting_structure": "a calculated one from the Materials Project"}, "values": {"gap_slope_with_pressure_meV_per_GPa": -31.2, "gap_slope_with_log_volume_eV": 2.1, "least_direct_gap_slope_with_log_volume_eV": 2.1, "log_moment_slope_with_log_volume": 0.1, "hydrostatic_bulk_modulus_GPa": 67.4}, "ground_state": {"method": "r²SCAN+U", "program": "dft", "energy_above_hull_meV_per_atom": 15, "band_gap_eV": 1.89, "magnetic_order": "antiferromagnetic"}, "notes_on_the_results": {"notes": ["With 2% less and more volume (steps of 0.02 in ln V), and the shape and atoms relaxed, in the same magnetic order, the pressure changes by +1.40 and −1.30 GPa, which is a bulk modulus of 67.4 GPa. Each 1% of volume changes a by 0.24%, b by 0.43% and c by 0.33%.", "The r²SCAN+U gap changes by −42 meV when squeezed and by +42 meV when stretched, so dE/d ln V is 2.10 eV and dE/dP is −31.2 meV per GPa.", "The gap stays direct, so the least direct gap has nearly the same slope.", "The integral of the spin density's size, which is 0.37 μB per atom, changes by −0.20% when squeezed and by +0.19% when stretched, so d ln m/d ln V is 0.10.", "The remaining notes are on the crystal's structure and ground state.", "The crystal lies 15 meV per atom above another structure of this formula, one from the Materials Project in space group Pbcn too but with its atoms arranged differently."]}, "run_times": {"this_property": ["r²SCAN+U relaxation in a fixed cell, 6 runs (68 atoms, 75 k-points, spin-polarised): from 2.5 min (2 steps) to 5.0 min (5 steps) on 16 vCPUs (AMD EPYC), summing to 24 min.", "r²SCAN+U single point with band energies, 3 runs (68 atoms, 75 k-points, bands at 22 k-points, spin-polarised): 85 s to 1.7 min each on 16 vCPUs (AMD EPYC), summing to 4.7 min.", "Together these used 7.6 vCPU-hours."]}}